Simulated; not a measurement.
{"formula": "Sc2AlSi2", "space_group": "P4/mbm", "property": "surface energy and work function", "of": {"face": "(1 0 0)", "termination": "half a plane of Al, with Si at 0.83 Å beneath it as cut"}, "method": {"name": "r²SCAN on a slab", "program": "dft", "known_error": "In our r²SCAN tests, work functions were 0.2 eV too low on average and up to 0.7 (37 faces of 16 crystals), and five elements' mean surface energies within 21% of measurement; compounds' are untested."}, "notes": ["The surface stress is rough: in our test on one face of a metal, it went from 0.8 to 1.9 N/m with the mesh and the thickness.", "The cut leaves half of one plane on each side, and a face that ends in a whole plane can have very different values.", "The slab is bare and stoichiometric. A learned potential (PET-OMat) chose its cut and starting positions, from which r²SCAN relaxed it. A reconstruction may have been missed, and no other thickness was tried."], "values": {"surface_energy_J_per_m2": 1.4, "work_function_eV": 4.26, "tensile_surface_stress_averaged_over_directions_N_per_m": 0.9, "outer_atoms_move_out_from_slab_middle_A": {"Al": -0.14}}, "structure": {"cell": {"a": 6.585, "c": 3.998}, "sites": [["Sc", "4g", 0.1759, 0.6759, 0], ["Al", "2b", 0, 0, 0.5], ["Si", "4h", 0.374, 0.874, 0.5]], "relaxed_in": "r²SCAN", "starting_structure": "a calculated one from the Materials Project", "slab": {"atoms": 40, "thickness_A": 13.2, "surface_cell": {"a": 4.0, "b": 13.17, "gamma": 90.0}}}, "ground_state": {"method": "r²SCAN", "program": "dft", "energy_above_hull_meV_per_atom": 0, "magnetic_order": "none"}, "notes_on_the_results": {"notes": ["The cut breaks 15.2 Sc–Al (3.15 Å), 15.2 Sc–Si (2.84 Å), 11.4 Sc–Sc (3.28 to 3.43 Å), 7.6 Al–Si (2.60 Å) and 3.8 Si–Si (2.35 Å) bonds per nm², for the two new faces together.", "Another cut of this face gives 1.4 J/m², as the mean of its two sides."]}, "run_times": {"this_property": ["The learned potential PET-OMat, first guess at the structure, which DFT may not use (10 atoms): 7 s on 4 vCPUs (AMD EPYC).", "The learned potential PET-OMat, screening and relaxations of candidate slabs, 3 runs (at most 112 atoms): from 42 s (1 face) to 3.6 min (12 faces) on 16 vCPUs, summing to 5.3 min.", "r²SCAN relaxation in a fixed cell, 5 runs (cell with vacuum): from 31 s (20 atoms, 60 k-points, 6 steps) to 54 s (30 atoms, 40 k-points, 5 steps) on 16 vCPUs (AMD EPYC), summing to 3.4 min.", "r²SCAN single point, 9 runs: from 11 s (10 atoms, 1,260 k-points) to 55 s (30 atoms, 84 k-points, cell with vacuum) on 16 vCPUs (AMD EPYC), summing to 4.5 min.", "Together these used 3.5 vCPU-hours.", "These runs were for 5 cuts of its faces together."]}}